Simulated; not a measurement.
{"subject": "A step of wet etching: the Si–H bond of SiH(SiH₃)₂–H, attacked in water by OH⁻, with 2 further water molecules", "context": "The cluster is a free molecule that stands for one site of silicon, with no lattice to hold it. The etchant is met in TMAH, KOH and ammonia baths. Clusters and etchants are crossed systematically, so this needn't be a workable etch, and one step's rate isn't a film's etch rate.", "cluster_smiles": "[SiH3][SiH:1]([SiH3])[H:2]", "etchant_smiles": "[OH-:3]", "numbered_atoms": "1 is the centre, 2 leaves it, and 3 or an atom like it attacks. Protons on N, O, S and halogens are free to move, so the names are of the starting forms.", "total_charge": -1, "method": {"search": "A learned potential (OrbMol-v2), with a correction for the solvent that we fitted to DFT, searched at random for the complexes, intermediates and saddles, with protons passing directly or by way of the other molecules. It kept only paths on which the named etchant breaks the named bond, though a water may bind the centre too, and which leave the cluster's other bonds whole. So an attack by another of the molecules, on another bond or on a capping group may be faster. Most of that search ran on a quicker network that we taught to copy the potential, which then refined the lowest. All structures are closed shells, so no path by way of radicals, or of the solid's own electrons and holes, was searched.", "structures_and_vibrations": "B3LYP-D4 in PySCF, in a C-PCM continuum of water with SMD's radii (but at least 2 Å for metals), then converged the lowest candidates, followed each saddle downhill to both its ends by relaxations in short steps, and gave the vibrations, by differences of its forces. Its basis is def2-SVP on H to F, and def2-TZVP on heavier atoms without the main groups' f functions, with diffuse functions on N, chalcogens and halogens. Every structure, vibration and energy here is from DFT or beyond. ", "energies": "Final energies are single points by PySCF, in the def2-TZVPD basis with density fitting, in SMD's continuum of water at 25 °C, with SMD18's radii for Br and I and at least 2 Å for each metal. Elements past Kr have def2's scalar-relativistic core potentials, and there is no other relativity, no spin–orbit coupling and no counterpoise correction. The second continuum is C-PCM, with 1.2 times the van der Waals radii (1.32 Å for H, and at least 2.4 Å for metals) and no surface tensions. The values in a vacuum are on the same structures. There most ions with two or more negative charges don't bind their last electrons, which only the basis holds in. CCSD(T) is a composite estimate of its basis limit in a vacuum, with ωB97M-V's solvation energy added: Hartree–Fock in quadruple zeta, MP2's correlation extrapolated from triple and quadruple zeta (both by PySCF), and Psi4's DLPNO-CCSD(T) less its local MP2 in triple zeta, with its normal cut-offs, but for a tight one on pairs and looser ones on triples. The bases are jun-cc-pV(n+d)Z for H, B to F and Al to Cl, cc-pwCVnZ for the d block, and aug-cc-pwCVnZ less its highest diffuse shell for the heavier p block, with core potentials from Cu on. The d block's outer cores and the heavier p block's d shells are correlated, and other cores are frozen. On 14 small reactions of ours, the local approximation was 0.014 eV (0.6% of their mean size) from canonical CCSD(T) on average, and at most 0.04 eV (3%), and bound every complex a little too weakly.", "charges_and_bond_orders": "Charges, Wiberg's bond orders (both in intrinsic atomic orbitals) and frontier levels are ωB97M-V's in SMD. Atoms are numbered by their lines in that point's own structure, and angles are in degrees.", "free_energies": "A free energy adds to each method's energy the zero-point and thermal terms of a rigid rotor and harmonic oscillator, with Grimme's free-rotor entropy for soft modes, at 1 mol/L. Each state is the lowest arrangement that was found for it, with no symmetry number or entropy of conformers, so values are for one bond. Changes of conformer and of hydrogen bonds, the moves of protons away from an intermediate's centre or within the reactants' and products' complexes, and a metal's uptake of water are all taken to be fast.", "barriers_and_rates": "The barrier is the largest rise in free energy along the path, from the separate reactants, their complex, or any intermediate that is reached before that rise's top. B3LYP-D4, with estimated thermal terms, judges which minima off the path are so reached. But where such a minimum seemed deep enough to raise the barrier, and its way in lay within about 30 kJ/mol of that top, ωB97M-V at 25 °C settles it for all methods. Every method's barrier is along the path that is lowest by ωB97M-V, which needn't be its own lowest. Rates are Eyring's, with no tunnelling or recrossing. The continuum is that of pure water at 25 °C at every temperature, which is a rough stand-in for a hot or concentrated bath, and its own entropy is counted in the energy. Bringing molecules together costs a gas's entropy here, so a barrier from the separate reactants probably grows too fast with temperature, by roughly 15 kJ/mol in 100 K, and these rates give no reliable activation energy."}, "known_errors": "These calculations missed their check against measurements, in every method. On 31 measured rates of molecules in water, ωB97M-V's barriers are 13 kJ/mol (17%) off on average, which is over a hundredfold in rate. It orders 49 of 53 clearly different pairs of molecules' rates rightly, but its differences are about as far off as the measured ones are large. Against 19 etch rates of Si, Ge and their compounds, each taken as one site's barrier, it's 27 kJ/mol (30%) off, and orders only 16 of 21 clear pairs rightly, so it doesn't predict selectivities. Its 22 activation energies are 30 kJ/mol (51%) too low on average. No molecule tested an oxidation, fluoride's attack on Si, or any bond of Si or Ge but Si–O, and nothing tested HfO₂, ZrO₂, a low-k film or any III–V compound but AlN. For Si–Si and Si–H bonds, ωB97M-V's barriers are 4 kJ/mol (5%) off on average against five etch rates of silicon, in baths with no oxidant. Water's own path also runs in such a bath, so a barrier above water's doesn't mean that this etchant slows the step. In our own tests, three new searches in place of the one, with an earlier and less thorough way of following them up, moved 102 barriers by 4 kJ/mol (6%) on average, 13 of them by over 10, and by at most 26. Converging and vibrating the structures again in a triple-zeta basis on every atom moved 21 smaller cases' barriers by 1.2 kJ/mol (1.4%) on average, and by at most 4. The forces leave out the grid's response. Adding it, on a finer grid, moved 34 structures' free energies by 0.3 kJ/mol on average (0.4% of a typical barrier), and by at most 3.", "separate_reactants": {"about": "The zero of every level is the cluster alone at 1 mol/L, and the etchant together with its waters at 1 mol/L, each in the continuum.", "cluster": {"centre": "Si2", "centre's_charge": 0.2, "centre's_neighbours": [{"atoms": "Si2–H7", "group": "H, which leaves", "length_ang": 1.489, "bond_order": 0.96, "charge": -0.11}, {"atoms": "Si2–Si1", "group": "SiH₃", "length_ang": 2.347, "bond_order": 1.01, "charge": 0.4, "angle_from_the_leaving_atom": 110}, {"atoms": "Si2–Si3", "group": "SiH₃", "length_ang": 2.348, "bond_order": 1.01, "charge": 0.4, "angle_from_the_leaving_atom": 110}, {"atoms": "Si2–H8", "group": "H", "length_ang": 1.489, "bond_order": 0.96, "charge": -0.11, "angle_from_the_leaving_atom": 108}], "highest_filled_eV": -9.796, "lowest_empty_eV": 1.121}, "etchant_with_its_waters": {"molecules": "OH⁻ + 2 H₂O", "highest_filled_eV": -9.597}}, "mechanism": "associative: the centre takes a new group, and the bond breaks afterwards", "lowest_path_found": [{"point": "the reactants' complex", "molecules": "Si₃H₈ + OH⁻ + 2 H₂O", "free_energy_at_25_C_kJ_per_mol": {"ωB97M-V": 30.7, "PBE0-D3(BJ)": 31.9, "r²SCAN-D4": 29.6, "LC-ωPBE-D3(BJ)": 31.3, "CCSD(T)": 32.7, "ωB97M-V in C-PCM": 37.1}, "energy_without_thermal_terms_by_ωB97M-V_kJ_per_mol": -19.6, "centre": "Si2", "centre's_charge": 0.19, "centre's_neighbours": [{"atoms": "Si2–H4", "group": "H, which leaves", "length_ang": 1.486, "bond_order": 0.96, "charge": -0.11}, {"atoms": "Si2–Si1", "group": "SiH₃", "length_ang": 2.347, "bond_order": 1.01, "charge": 0.39, "angle_from_the_leaving_atom": 110}, {"atoms": "Si2–Si3", "group": "SiH₃", "length_ang": 2.347, "bond_order": 1.01, "charge": 0.39, "angle_from_the_leaving_atom": 111}, {"atoms": "Si2–H11", "group": "H", "length_ang": 1.49, "bond_order": 0.96, "charge": -0.11, "angle_from_the_leaving_atom": 108}]}, {"point": "saddle 1", "what": "Between the two ends of its descents, Si2–O5 forms.", "unstable_mode_per_cm": "97i", "that_mode_mostly_changes": ["Si2–O5"], "free_energy_at_25_C_kJ_per_mol": {"ωB97M-V": 36.4, "PBE0-D3(BJ)": 41.4, "r²SCAN-D4": 38.1, "LC-ωPBE-D3(BJ)": 42.8, "CCSD(T)": 42.3, "ωB97M-V in C-PCM": 27.5}, "energy_without_thermal_terms_by_ωB97M-V_kJ_per_mol": -20.8, "centre": "Si2", "centre's_charge": 0.29, "centre's_neighbours": [{"atoms": "Si2–H4", "group": "H, which leaves", "length_ang": 1.486, "bond_order": 0.94, "charge": -0.14}, {"atoms": "Si2–Si1", "group": "SiH₃", "length_ang": 2.338, "bond_order": 0.99, "charge": 0.38, "angle_from_the_leaving_atom": 118}, {"atoms": "Si2–Si3", "group": "SiH₃", "length_ang": 2.339, "bond_order": 0.99, "charge": 0.38, "angle_from_the_leaving_atom": 118}, {"atoms": "Si2–O5", "group": "OH", "length_ang": 2.279, "bond_order": 0.17, "charge": -0.91, "hydrogen_bonds_accepted": 2, "angle_from_the_leaving_atom": 78}, {"atoms": "Si2–H11", "group": "H", "length_ang": 1.535, "bond_order": 0.84, "charge": -0.24, "angle_from_the_leaving_atom": 98}]}, {"point": "intermediate 1", "what": "an adduct", "molecules": "Si₃H₉O⁻ + 2 H₂O", "free_energy_at_25_C_kJ_per_mol": {"ωB97M-V": 21.8, "PBE0-D3(BJ)": 26.0, "r²SCAN-D4": 23.6, "LC-ωPBE-D3(BJ)": 29.1, "CCSD(T)": 27.2, "ωB97M-V in C-PCM": 10.4}, "energy_without_thermal_terms_by_ωB97M-V_kJ_per_mol": -32.8, "centre": "Si2", "centre's_charge": 0.4, "centre's_neighbours": [{"atoms": "Si2–H4", "group": "H, which leaves", "length_ang": 1.594, "bond_order": 0.72, "charge": -0.29}, {"atoms": "Si2–Si1", "group": "SiH₃", "length_ang": 2.349, "bond_order": 0.96, "charge": 0.33, "angle_from_the_leaving_atom": 87}, {"atoms": "Si2–Si3", "group": "SiH₃", "length_ang": 2.349, "bond_order": 0.96, "charge": 0.33, "angle_from_the_leaving_atom": 87}, {"atoms": "Si2–O7", "group": "OH", "length_ang": 1.901, "bond_order": 0.36, "charge": -0.89, "hydrogen_bonds_accepted": 2, "angle_from_the_leaving_atom": 177}, {"atoms": "Si2–H11", "group": "H", "length_ang": 1.498, "bond_order": 0.89, "charge": -0.17, "angle_from_the_leaving_atom": 91}]}, {"point": "held point 1", "what": "No clearly lower saddle was found for this part, in which Si2–H4 breaks. So B3LYP-D4 held that bond at a series of lengths, and relaxed each structure from its neighbour, starting from an arrangement that the learned potential had searched for. This is that scan's highest point.", "scan's_lengths_ang": [1.6, 1.64, 1.8, 1.95, 2.12, 2.28, 2.44], "scan's_B3LYP-D4_energies_above_a_minimum_with_the_bond_whole_kJ_per_mol": [29.6, 29.6, 32.1, 34.3, 36.7, 37.4, 37.6], "free_energy_at_25_C_kJ_per_mol": {"ωB97M-V": 52.6, "PBE0-D3(BJ)": 50.0, "r²SCAN-D4": 47.4, "LC-ωPBE-D3(BJ)": 58.3, "CCSD(T)": 63.3, "ωB97M-V in C-PCM": 44.5}, "energy_without_thermal_terms_by_ωB97M-V_kJ_per_mol": 4.5, "centre": "Si2", "centre's_charge": 0.68, "centre's_neighbours": [{"atoms": "Si2–H4", "group": "H, which leaves", "length_ang": 2.44, "bond_order": 0.1, "charge": -0.45}, {"atoms": "Si2–Si1", "group": "SiH₃", "length_ang": 2.342, "bond_order": 0.96, "charge": 0.33, "angle_from_the_leaving_atom": 69}, {"atoms": "Si2–Si3", "group": "SiH₃", "length_ang": 2.342, "bond_order": 0.96, "charge": 0.33, "angle_from_the_leaving_atom": 69}, {"atoms": "Si2–O7", "group": "OH", "length_ang": 1.676, "bond_order": 0.74, "charge": -0.93, "hydrogen_bonds_accepted": 0, "angle_from_the_leaving_atom": 85}, {"atoms": "Si2–H11", "group": "H", "length_ang": 1.504, "bond_order": 0.85, "charge": -0.19, "angle_from_the_leaving_atom": 176}], "other_imaginary_modes_counted_as_real_per_cm": ["35i"]}, {"point": "intermediate 2", "what": "an intermediate with the bond broken and a new group on the centre", "molecules": "Si₃H₈O + H⁻ + 2 H₂O", "free_energy_at_25_C_kJ_per_mol": {"ωB97M-V": 47.1, "PBE0-D3(BJ)": 43.0, "r²SCAN-D4": 38.3, "LC-ωPBE-D3(BJ)": 51.8, "CCSD(T)": 54.4, "ωB97M-V in C-PCM": 41.1}, "energy_without_thermal_terms_by_ωB97M-V_kJ_per_mol": 4.3, "centre": "Si2", "centre's_charge": 0.7, "centre's_neighbours": [{"atoms": "Si2–H4", "group": "H, which leaves", "length_ang": 3.457, "bond_order": 0, "charge": -0.51}, {"atoms": "Si2–Si1", "group": "SiH₃", "length_ang": 2.357, "bond_order": 0.95, "charge": 0.32, "angle_from_the_leaving_atom": 87}, {"atoms": "Si2–Si3", "group": "SiH₃", "length_ang": 2.357, "bond_order": 0.95, "charge": 0.33, "angle_from_the_leaving_atom": 101}, {"atoms": "Si2–O5", "group": "OH", "length_ang": 1.652, "bond_order": 0.79, "charge": -0.96, "hydrogen_bonds_accepted": 0, "angle_from_the_leaving_atom": 37}, {"atoms": "Si2–H11", "group": "H", "length_ang": 1.491, "bond_order": 0.92, "charge": -0.15, "angle_from_the_leaving_atom": 142}]}, {"point": "saddle 2", "what": "Between the two ends of its descents, H15 moves from O5 to H4.", "unstable_mode_per_cm": "1114i", "that_mode_mostly_changes": ["H4–H15", "O5–H15"], "free_energy_at_25_C_kJ_per_mol": {"ωB97M-V": 46.7, "PBE0-D3(BJ)": 41.2, "r²SCAN-D4": 33.3, "LC-ωPBE-D3(BJ)": 51.6, "CCSD(T)": 53.0, "ωB97M-V in C-PCM": 42.3}, "energy_without_thermal_terms_by_ωB97M-V_kJ_per_mol": 9.8, "note": "By ωB97M-V, with the thermal terms, it lies under a neighbouring minimum, and so is no barrier from that side.", "centre": "Si2", "centre's_charge": 0.72, "centre's_neighbours": [{"atoms": "Si2–H4", "group": "H, which leaves", "length_ang": 3.379, "bond_order": 0, "charge": -0.42}, {"atoms": "Si2–Si1", "group": "SiH₃", "length_ang": 2.36, "bond_order": 0.94, "charge": 0.31, "angle_from_the_leaving_atom": 86}, {"atoms": "Si2–Si3", "group": "SiH₃", "length_ang": 2.36, "bond_order": 0.94, "charge": 0.32, "angle_from_the_leaving_atom": 105}, {"atoms": "Si2–O5", "group": "OH", "length_ang": 1.635, "bond_order": 0.84, "charge": -1.01, "hydrogen_bonds_accepted": 0, "angle_from_the_leaving_atom": 35}, {"atoms": "Si2–H11", "group": "H", "length_ang": 1.496, "bond_order": 0.9, "charge": -0.17, "angle_from_the_leaving_atom": 141}], "other_changing_bonds": [{"atoms": "H4–H15", "length_ang": 1.073, "bond_order": 0.43}, {"atoms": "O5–H15", "length_ang": 1.171, "bond_order": 0.45}], "other_imaginary_modes_counted_as_real_per_cm": ["26i"]}, {"point": "the products' complex", "molecules": "Si₃H₇O⁻ + H₂ + 2 H₂O", "free_energy_at_25_C_kJ_per_mol": {"ωB97M-V": -61.3, "PBE0-D3(BJ)": -53.6, "r²SCAN-D4": -65.7, "LC-ωPBE-D3(BJ)": -54.6, "CCSD(T)": -63.0, "ωB97M-V in C-PCM": -66.0}, "energy_without_thermal_terms_by_ωB97M-V_kJ_per_mol": -91.8, "centre": "Si2", "centre's_charge": 0.74, "centre's_neighbours": [{"atoms": "Si2–H4", "group": "H₂, which leaves", "length_ang": 4.355, "bond_order": 0, "charge": 0.01}, {"atoms": "Si2–Si1", "group": "SiH₃", "length_ang": 2.365, "bond_order": 0.93, "charge": 0.29}, {"atoms": "Si2–Si3", "group": "SiH₃", "length_ang": 2.365, "bond_order": 0.93, "charge": 0.29}, {"atoms": "Si2–O5", "group": "O", "length_ang": 1.611, "bond_order": 0.93, "charge": -1.08, "hydrogen_bonds_accepted": 2}, {"atoms": "Si2–H11", "group": "H", "length_ang": 1.504, "bond_order": 0.86, "charge": -0.19}]}], "barrier": {"at_25_C_kJ_per_mol": {"ωB97M-V": 52.6, "PBE0-D3(BJ)": 50.0, "r²SCAN-D4": 47.4, "LC-ωPBE-D3(BJ)": 58.3, "CCSD(T)": 63.3, "ωB97M-V in C-PCM": 44.5}, "range_over_the_methods_kJ_per_mol": 18.8, "that_range_as_percent_of_ωB97M-V's_barrier": 36, "by_ωB97M-V_it_runs": "from the separate reactants to held point 1", "its_parts_by_ωB97M-V_kJ_per_mol": {"energy_in_a_vacuum": -81.1, "the_continuum": 85.6, "zero_point_energy": 0.5, "thermal_enthalpy": -0.4, "minus_T_times_entropy": 48.0}, "the_same_rise_by_the_structures'_B3LYP-D4_kJ_per_mol": 71.4}, "rates": [{"celsius": 25, "barrier_by_ωB97M-V_kJ_per_mol": 52.6, "log10_of_the_rate_per_second_with_1_mol_per_L_of_etchant": {"ωB97M-V": 3.6, "PBE0-D3(BJ)": 4.0, "r²SCAN-D4": 4.5, "LC-ωPBE-D3(BJ)": 2.6, "CCSD(T)": 1.7, "ωB97M-V in C-PCM": 5.0}, "log10_of_the_dilute_rate_constant_from_the_separate_reactants_by_ωB97M-V_L_per_mol_s": 3.6}, {"celsius": 80, "barrier_by_ωB97M-V_kJ_per_mol": 61.6, "log10_of_the_rate_per_second_with_1_mol_per_L_of_etchant": {"ωB97M-V": 3.7, "PBE0-D3(BJ)": 4.1, "r²SCAN-D4": 4.5, "LC-ωPBE-D3(BJ)": 2.9, "CCSD(T)": 2.2, "ωB97M-V in C-PCM": 5.0}}], "another_path": {"mechanism": "associative: the centre takes a new group, and the bond breaks afterwards", "points": ["the reactants' complex", "saddle 1", "intermediate 1", {"point": "saddle 3", "what": "Between the two ends of its descents, Si2–H4 breaks and H18 moves from O7 to H4.", "unstable_mode_per_cm": "549i", "that_mode_mostly_changes": ["O7–H18", "H4–H18"], "free_energy_at_25_C_kJ_per_mol": {"ωB97M-V": 67.0, "PBE0-D3(BJ)": 61.0, "r²SCAN-D4": 53.1, "LC-ωPBE-D3(BJ)": 69.9, "CCSD(T)": 77.5, "ωB97M-V in C-PCM": 63.5}, "energy_without_thermal_terms_by_ωB97M-V_kJ_per_mol": 22.8, "centre": "Si2", "centre's_charge": 0.64, "centre's_neighbours": [{"atoms": "Si2–H4", "group": "H₂, which leaves", "length_ang": 2.189, "bond_order": 0.14, "charge": -0.27}, {"atoms": "Si2–Si1", "group": "SiH₃", "length_ang": 2.346, "bond_order": 0.96, "charge": 0.35, "angle_from_the_leaving_atom": 72}, {"atoms": "Si2–Si3", "group": "SiH₃", "length_ang": 2.346, "bond_order": 0.96, "charge": 0.35, "angle_from_the_leaving_atom": 71}, {"atoms": "Si2–O5", "group": "OH", "length_ang": 1.704, "bond_order": 0.65, "charge": -0.93, "hydrogen_bonds_accepted": 0, "angle_from_the_leaving_atom": 177}, {"atoms": "Si2–H11", "group": "H", "length_ang": 1.483, "bond_order": 0.92, "charge": -0.14, "angle_from_the_leaving_atom": 77}], "other_changing_bonds": [{"atoms": "H4–H18", "length_ang": 0.942, "bond_order": 0.57}, {"atoms": "O7–H18", "length_ang": 1.347, "bond_order": 0.32}]}, "the products' complex"], "barrier_at_25_C_kJ_per_mol": {"ωB97M-V": 67.0, "PBE0-D3(BJ)": 61.0, "r²SCAN-D4": 53.1, "LC-ωPBE-D3(BJ)": 69.9, "CCSD(T)": 77.5, "ωB97M-V in C-PCM": 63.5}}, "net_reaction": {"about": "That bond's reaction with the neutral reagent, between separate molecules in the continuum with no explicit water, each at 1 mol/L but for water, which is pure. Against eight measured equilibria, ωB97M-V's net reactions are 28 kJ/mol (109%) too favourable for the four in which HF replaces a borate's OH, and 6 (47%) off on average for the rest.", "smiles": "O + [SiH3][SiH2][SiH3] >> O[SiH]([SiH3])[SiH3] + [H][H]", "free_energy_at_25_C_kJ_per_mol": {"ωB97M-V": -41.3, "PBE0-D3(BJ)": -34.7, "r²SCAN-D4": -45.9, "LC-ωPBE-D3(BJ)": -37.4, "CCSD(T)": -39.3, "ωB97M-V in C-PCM": -48.6}, "energy_without_thermal_terms_by_ωB97M-V_kJ_per_mol": -28.4}, "starts_in_the_search": 8467, "doubts": ["Some of these results are doubtful; see the notes after them."], "series": ["Si–H, with H or SiH₃ on the centre, in which what changes is the number of SiH₃ groups on the centre", "MH–H with two M′H₃ groups, in which what changes is the elements M and M′", "SiH(SiH₃)₂–H with each etchant"], "structures_ang": {"the separate cluster": ["Si 0.111 -1.782 0.814", "Si -0.860 0.305 0.353", "Si 0.521 1.559 -1.073", "H 0.327 -2.533 -0.451", "H 1.427 -1.596 1.481", "H -0.759 -2.597 1.703", "H -2.189 0.105 -0.289", "H -1.071 1.049 1.626", "H -0.070 2.893 -1.359", "H 0.709 0.839 -2.360", "H 1.854 1.757 -0.445"], "the reactants' complex": ["Si -0.671 -0.094 -2.397", "Si -1.035 1.163 -0.449", "Si -2.062 -0.163 1.193", "H 0.245 1.730 0.051", "O 2.856 0.410 -1.058", "O 1.845 -1.304 0.582", "O 1.335 0.104 2.683", "H 0.045 -1.357 -2.085", "H 0.120 0.670 -3.399", "H -1.982 -0.443 -3.009", "H -1.940 2.302 -0.776", "H -1.322 -1.436 1.389", "H -2.149 0.547 2.496", "H -3.444 -0.495 0.751", "H 2.382 1.238 -0.897", "H 2.426 -0.268 -0.414", "H 1.032 -1.669 0.204", "H 1.502 -0.480 1.853", "H 0.818 -0.453 3.282"], "saddle 1": ["Si 0.189 0.964 2.314", "Si -0.007 1.359 0.018", "Si -2.071 0.812 -0.936", "H 1.208 1.200 -0.823", "O 0.229 -0.907 -0.034", "O 2.653 -1.612 0.661", "O 0.498 -1.715 -2.509", "H -0.052 2.180 3.148", "H 1.546 0.468 2.675", "H -0.788 -0.063 2.773", "H -0.087 2.892 0.001", "H -2.803 -0.189 -0.110", "H -1.910 0.219 -2.295", "H -2.986 1.983 -1.094", "H 1.707 -1.351 0.409", "H 2.962 -2.158 -0.076", "H -0.446 -1.408 0.448", "H -0.196 -1.270 -3.016", "H 0.355 -1.404 -1.554"], "intermediate 1": ["Si -2.147 -0.716 -1.045", "Si -0.116 0.409 -0.691", "Si 1.805 -0.582 -1.612", "H -0.346 1.073 -2.122", "O 2.463 0.703 2.065", "O -1.840 0.560 2.669", "O 0.159 -0.276 1.061", "H -2.531 -1.780 -0.068", "H -3.291 0.246 -1.069", "H -2.137 -1.366 -2.391", "H -0.066 1.757 -0.038", "H 2.832 0.453 -1.943", "H 1.464 -1.243 -2.908", "H 2.514 -1.610 -0.790", "H 1.608 0.341 1.700", "H -2.030 1.458 2.362", "H -1.095 0.250 2.082", "H 2.558 1.569 1.643", "H 0.196 -1.245 1.095"], "held point 1": ["Si -1.559 -1.276 -0.883", "Si -0.132 0.444 -1.581", "Si 2.071 -0.025 -0.940", "H 0.010 0.142 0.836", "O -0.746 2.288 1.566", "O 0.612 -1.392 2.672", "O -0.658 1.990 -1.203", "H -2.618 -0.773 0.036", "H -2.287 -1.934 -2.017", "H -0.802 -2.355 -0.194", "H -0.184 0.530 -3.082", "H 2.627 1.038 -0.058", "H 3.014 -0.120 -2.103", "H 2.158 -1.329 -0.230", "H -1.647 2.177 1.909", "H 0.365 -0.762 1.921", "H 0.942 -2.180 2.215", "H -0.422 1.333 1.381", "H -0.743 2.202 -0.245"], "intermediate 2": ["Si -0.103 0.375 -2.045", "Si 1.570 -0.103 -0.456", "Si 1.897 1.806 0.889", "H -0.884 -1.750 1.337", "O 1.272 -1.462 0.435", "O -1.990 0.453 1.807", "O -2.231 -2.469 -0.658", "H 0.331 1.547 -2.857", "H -0.334 -0.765 -2.973", "H -1.399 0.722 -1.405", "H 2.837 -0.336 -1.205", "H 2.988 1.599 1.883", "H 0.660 2.148 1.645", "H 2.255 2.981 0.047", "H 0.315 -1.581 0.839", "H -1.265 1.088 1.912", "H -1.529 -0.417 1.618", "H -2.695 -1.667 -0.945", "H -1.694 -2.169 0.134"], "saddle 2": ["Si 1.233 1.422 0.773", "Si 1.055 0.189 -1.232", "Si 1.797 -2.003 -0.769", "H -2.269 0.132 -0.629", "O -0.431 0.217 -1.913", "O -2.470 2.297 0.707", "O -1.850 -1.471 1.317", "H 0.891 2.860 0.591", "H 0.363 0.882 1.852", "H 2.641 1.354 1.260", "H 2.058 0.787 -2.168", "H 1.805 -2.862 -1.987", "H 0.906 -2.666 0.227", "H 3.176 -2.006 -0.204", "H -1.380 0.170 -1.229", "H -2.106 2.081 1.579", "H -2.376 1.454 0.191", "H -1.058 -1.978 1.086", "H -1.984 -0.859 0.548"], "the products' complex": ["Si 1.310 -1.756 1.042", "Si -0.871 -1.056 0.453", "Si -0.949 -1.155 -1.908", "H 1.641 2.292 -0.754", "O -1.265 0.388 1.050", "O 0.651 1.698 2.299", "O -1.655 2.306 -0.717", "H 1.594 -3.121 0.506", "H 2.357 -0.850 0.490", "H 1.522 -1.817 2.517", "H -1.774 -2.165 0.917", "H 0.035 -0.229 -2.539", "H -0.622 -2.528 -2.394", "H -2.290 -0.806 -2.461", "H -0.769 2.487 -1.063", "H 1.434 1.561 -0.810", "H 1.242 1.980 1.586", "H -1.509 1.573 -0.042", "H -0.083 1.196 1.825"], "saddle 3": ["Si 1.455 1.451 -0.072", "Si -0.475 1.142 -1.369", "Si -2.144 0.008 -0.173", "H 0.285 -0.834 -0.810", "O -1.071 2.655 -1.876", "O 0.429 -2.066 2.697", "O 1.351 -2.549 0.268", "H 1.285 0.861 1.283", "H 2.656 0.833 -0.697", "H 1.771 2.899 0.123", "H -0.189 0.522 -2.686", "H -2.557 -1.258 -0.838", "H -3.382 0.833 -0.019", "H -1.679 -0.324 1.201", "H -1.333 3.277 -1.181", "H 0.804 -2.245 1.776", "H -0.222 -1.363 2.558", "H 0.732 -1.541 -0.377", "H 2.285 -2.300 0.191"]}, "notes_on_the_results": {"doubts": ["The highest point of the climb is held point 1, and no saddle, so the barrier is only a rough one."]}, "run_times": ["search by a learned potential (OrbMol-v2) plus a model of solvation, 6 runs (8 to 19 atoms): 17 to 779 s each on 16 vCPUs (AMD EPYC, Intel Xeon).", "convergence of saddles, with the descents to their ends, by B3LYP-D4 in C-PCM water, in PySCF, 4 runs (19 atoms): 316 to 466 s each on 8 vCPUs (AMD EPYC, Intel Xeon).", "relaxation of the lowest candidates by B3LYP-D4 in C-PCM water, in PySCF, 4 runs (19 atoms): 184 to 242 s each on 8 vCPUs (AMD EPYC).", "vibrations by B3LYP-D4 in C-PCM water, in PySCF, 9 runs (19 atoms): 169 to 304 s each on 16 vCPUs (AMD EPYC, Intel Xeon).", "def2-TZVPD single points in PySCF, in four functionals in SMD water, and in ωB97M-V also in C-PCM and a vacuum, 14 runs (2 to 19 atoms): 5 to 350 s each on 4 vCPUs (AMD EPYC, Intel Xeon).", "relaxed scan of a bond by B3LYP-D4 in C-PCM water, in PySCF (19 atoms): 334 s on 8 vCPUs (Intel Xeon).", "relaxation of the lowest candidates by B3LYP-D4 in C-PCM water, in PySCF, 5 runs (2 to 12 atoms): 12 to 125 s each on 4 vCPUs (AMD EPYC).", "vibrations by B3LYP-D4 in C-PCM water, in PySCF, 5 runs (2 to 12 atoms): 4 to 205 s each on 4 vCPUs (AMD EPYC).", "search by a learned potential (OrbMol-v2) plus a model of solvation, 2 runs (2 to 3 atoms): 10 to 13 s each on 4 vCPUs (AMD EPYC)."]}